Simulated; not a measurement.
{"formula": "Tm2Ni2Sn", "space_group": "P4/mbm", "property": "electric field gradients and quadrupole couplings", "method": {"name": "r²SCAN", "program": "our DFT code", "known_error": "In our tests on 74 crystals, 83 quadrupole couplings of various elements lay typically 10% from the measured ones, and within 25% four times in five, though small ones can be far off."}, "notes": ["The gradients are for atoms at rest. Vzz is the tensor's principal value of largest size. A coupling is the size of eQVzz/h, for the isotope's tabulated quadrupole moment Q (Stone, IAEA, INDC(NDS)-0833, 2021).", "Spin–orbit coupling is left out, which can move the gradients at and beside Sn. In our tests it moved some heavy elements' by next to nothing, and Bi's in Bi₂Se₃ by over half.", "The gradient at Ni is less sure than the known error says. In our repeats of gradients over 0.3 × 10²¹ V/m² that passed our other checks, our DFT code's and VASP's sizes differed by over a quarter at 17 of 48 sites of Ni and 12 of 44 of Ir, against 4% of all others.", "In our tests on five metals of lanthanides with 4f in the core, each relaxed in both codes, our DFT code's and VASP's gradients at atoms other than the lanthanide and Pt differed by up to a quarter, and small ones and their asymmetries by more.", "Any hyperfine field from the 4f moments of Tm is left out.", "The remaining notes are on the crystal's structure and ground state.", "A real form can lie above another if it is made at high pressure or temperature. DFT can also misrank two forms, as r²SCAN puts rutile above anatase, and hcp Co above bcc.", "Tm is calculated as trivalent, with its 4f electrons held in the core, so their moment and levels are left out. Its PAW file is pslibrary's, regenerated with an added f projector that was set by agreement with VASP.", "The ground state's values with spin–orbit coupling are our DFT code's without it, plus the changes that VASP finds in r²SCAN, since our DFT code can't add it with our PAW files that hold 4f electrons in the core."], "caution": "Some of these results are doubtful; see the notes after them.", "structure": {"cell": {"a": 7.244, "c": 3.574}, "sites": [["Tm", "4g", 0.1726, 0.6726, 0], ["Ni", "4h", 0.3792, 0.8792, 0.5], ["Sn", "2b", 0, 0, 0.5]], "relaxed_in": "r²SCAN", "starting_structure": "a calculated one from the Materials Project"}, "values": {"sites": {"Tm": {"Vzz_1e21_V_per_m2": null}, "Ni": {"Vzz_1e21_V_per_m2": 7.98, "asymmetry": 0.35, "Vzz_axis": "along c", "isotope": "61Ni", "quadrupole_coupling_size_MHz": 31.3, "highest_NQR_line_MHz": 16.0}, "Sn": {"Vzz_1e21_V_per_m2": 10.6, "asymmetry": 0.0}}}, "ground_state": {"method": "r²SCAN", "program": "our DFT code", "energy_above_hull_meV_per_atom": 18, "magnetic_order_without_4f_moments": "none"}, "notes_on_the_results": {"notes": ["In 10²¹ V/m², Vzz comes out as +11.7 (asymmetry 0.15) at Tm. That isn't given as a value, since the 4f electrons are frozen as a round shell, which leaves out their own gradient.", "By Löwdin's projections, Ni's d orbitals hold 8.92 electrons, and dxy + dx²−y² − (dxz + dyz)/2 − dz² is +0.08, with z along the axis of Vzz. These counts move charge from anions to cations, so they compare only between sites with like neighbours, and to about 0.03 electron. A positive imbalance makes Vzz more positive, but uneven p orbitals, which aren't counted, often outweigh it.", "At Sn, a coarser mesh of k-points may change the gradient by up to a quarter, or by 0.04 × 10²¹ V/m² where it is small.", "The remaining notes are on the crystal's structure and ground state.", "The crystal lies 18 meV per atom above another structure of this formula, one built by analogy with a form of Tm₂Ni₂Pb, in space group Cmmm."]}, "run_times": {"this_property": ["Our DFT code, r²SCAN single point with electric field gradients (10 atoms, 2,106 k-points): 23 s on 16 vCPUs (AMD EPYC).", "Our DFT code, r²SCAN single point with electric field gradients (10 atoms, 980 k-points): 37 s on 4 vCPUs (AMD EPYC).", "Our DFT code, r²SCAN single point (10 atoms, 448 k-points): 32 s on 4 vCPUs (AMD EPYC).", "Together these used 11 vCPU-minutes."]}}